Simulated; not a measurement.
{"material": "amorphous SiO₂/largely crystalline HfO₂ with an oxide layer of 50% Ga and 50% Sn", "family": "dipole layers between amorphous silica and largely crystalline hafnia", "design": {"dopant": "Sn", "codopant": "Ga", "share": 50}, "added_cations_1e14_per_cm2": {"Ga": 3.63, "Sn": 3.63}, "method": "Learned potentials made this structure. NEP89 quenched the two films, and PET-MAD relaxed them, and then, with every mass set to 25 u, melted the middle of the stack at 5000 K, held it at 3200 K for 4.5 ps, cooled it to 1400 K in 9 ps and then to 100 K, and relaxed it. r²SCAN at 500 eV (PAW, Γ point, dipole correction) then relaxed it for up to 12 steps, towards 0.12 eV/Å. Atoms tagged 0 stayed where the potentials put them, and those tagged 2 moved as one body. The undoped stacks' and crystalline oxides' values were calculated beforehand in the DFT code, with the same PAW files. A threshold shift is the vacuum step of a blank, which is the same stack with a layer of HfO₂, less this stack's.", "check_against_measurements": "This method missed its check: for six elements, differences between mean shifts were 0.32 V off, where 0.25 was allowed and predicting no change gives 0.44. That supports a large change's direction, and not its size. The other quantities are unchecked. No measured shift was compared for Ga. No measured shift was compared for Sn.", "limits": "There is no silicon channel, gate metal or fixed charge, and the layer was put at the interface by hand. The potentials have no explicit long-range electrostatics. PET-MAD's energies favour large dipoles more than r²SCAN's do, so it probably exaggerates differences between layers. The slab's free faces can set its gap. The melt's height is fixed by an assumed volume for each oxide, which the added thickness mostly repeats.", "note": "This is one small glass. Its step scatters from glass to glass by 0.6 to 1.2 V, depending on the layer, so only the mean of many is a prediction. A state's shares are as the DFT code divides it among the atoms, and another division would give other shares.", "zero_of_the_shifts": "The blank only adds HfO₂ to HfO₂, which should shift nothing, yet its vacuum step lies 0.26 ± 0.05 V from that of the stack with no layer, for an unknown cause. So the zero of these shifts is unsure by about that much, and those from the blank were mostly more negative than the measured ones.", "threshold_shift_of_all_cells_V": {"mean": 0.035, "standard_error": 0.071, "cells": 122, "mean_from_the_stack_with_no_layer": 0.296}, "r2SCAN": {"vacuum_step_hafnia_less_silica_eV": -1.259, "slab_gap_eV": 3.127, "highest_filled_state_shares": {"Si": 0.0, "O": 0.96, "Hf": 0.04, "Sn": 0.0, "Ga": 0.0}, "lowest_empty_state_shares": {"Si": 0.05, "O": 0.56, "Hf": 0.03, "Sn": 0.34, "Ga": 0.03}, "threshold_shift_V": 0.018, "largest_force_left_eV_per_angstrom": 0.113, "dopants": {"Ga": {"effective_coordination_number": 4.41, "oxygen_bond_angstrom": 1.888, "share_of_its_oxygens_on_Si": 0.31, "share_of_its_oxygens_on_Hf": 0.5}, "Sn": {"effective_coordination_number": 4.83, "oxygen_bond_angstrom": 2.033, "share_of_its_oxygens_on_Si": 0.56, "share_of_its_oxygens_on_Hf": 0.28}}, "Si_O_Si_bridges": 39, "oxygens_on_one_Si": 18, "O_O_bonds": 0}, "structure_from_the_learned_potentials": {"cell_angstrom": [10.5, 10.5, 29.0], "elements": "Si Si O O O O Si Si O Si Si Si O O Si O O O O O Si Si Si O Si Si O O Si Si O Si O O O O O Si Si O O O O O O O O O O O Si O Si O O O Si O O O Si O O O O O O O O Si Si O O O O O Hf Hf Hf O O O Hf O O O O O Hf O Hf O Hf O O O O Hf O O Hf O Hf Hf Hf O O Hf Hf O Hf O O O O O Hf O O O O O Hf Hf Hf O Hf O Hf O O O O O O Hf O O O O O Hf O Hf O O Sn Sn O O O Ga O O O Ga Sn O O Ga O O Sn Ga O O", "tags": "1110111010001000001010101001111100010000111001100100101001011110011001011121111112121222212121211222122211121122221211122121211222111122222211211111111111111111111111", "positions_angstrom": [[1.713, 0.432, 11.861], [7.954, 1.186, 9.156], [2.438, 5.862, 9.569], [2.651, 1.291, 7.199], [5.468, 9.95, 17.828], [6.079, 1.708, 14.542], [4.11, 9.136, 12.204], [8.625, 1.405, 6.09], [7.166, 7.369, 12.744], [2.862, 2.906, 7.13], [1.826, 6.92, 8.482], [10.411, 3.842, 6.04], [8.915, 7.643, 17.505], [6.499, 3.457, 7.363], [7.624, 4.631, 7.407], [4.256, 3.054, 6.208], [7.015, 5.874, 6.583], [8.949, 10.359, 5.667], [0.728, 4.067, 13.091], [7.37, 8.236, 5.541], [9.237, 0.512, 11.885], [3.783, 0.12, 7.237], [3.5, 4.609, 9.79], [3.461, 9.398, 6.206], [7.102, 8.698, 11.798], [7.291, 8.768, 8.748], [8.755, 1.414, 7.733], [6.686, 8.331, 15.424], [7.071, 1.547, 15.811], [6.787, 4.079, 9.971], [2.642, 5.665, 16.214], [1.346, 3.594, 11.622], [2.096, 7.242, 5.336], [6.136, 8.044, 7.858], [7.091, 1.838, 5.604], [1.125, 0.927, 14.637], [9.135, 4.276, 6.953], [0.604, 6.722, 5.824], [6.324, 7.329, 6.394], [3.176, 3.6, 8.588], [10.468, 8.851, 15.825], [1.911, 0.166, 10.285], [7.036, 2.459, 9.66], [7.843, 4.937, 8.971], [9.776, 2.42, 5.458], [7.393, 8.17, 10.26], [1.511, 8.368, 9.128], [1.421, 3.504, 6.623], [3.222, 7.095, 7.659], [7.35, 4.332, 11.459], [3.409, 7.758, 6.181], [8.639, 8.682, 7.788], [4.206, 6.177, 16.233], [4.869, 7.239, 5.672], [3.438, 8.515, 10.861], [10.0, 7.893, 5.559], [8.78, 8.806, 6.14], [10.489, 3.807, 10.76], [7.026, 10.352, 8.995], [5.168, 4.589, 9.917], [10.306, 7.475, 16.63], [4.206, 8.178, 13.474], [2.82, 4.06, 11.173], [5.224, 0.85, 7.012], [3.758, 9.966, 8.698], [10.38, 6.164, 15.748], [3.068, 10.378, 12.584], [0.204, 5.249, 5.203], [0.657, 6.54, 7.441], [2.664, 9.358, 9.709], [5.748, 2.313, 6.491], [9.069, 0.9, 10.307], [6.364, 6.001, 20.136], [6.35, 2.56, 20.095], [7.966, 2.513, 23.792], [7.687, 5.679, 16.209], [7.664, 6.017, 18.33], [4.997, 4.297, 19.641], [5.103, 7.626, 19.721], [7.631, 0.73, 18.737], [6.469, 7.62, 18.202], [2.716, 6.018, 23.785], [10.217, 7.833, 19.657], [10.408, 2.516, 23.734], [3.539, 0.136, 19.379], [7.968, 6.012, 23.787], [2.709, 9.517, 23.789], [10.362, 7.769, 21.778], [9.112, 7.765, 23.364], [4.051, 7.822, 16.264], [6.526, 9.513, 22.264], [2.088, 10.283, 17.322], [9.113, 0.762, 23.366], [0.033, 1.098, 18.046], [7.639, 4.26, 21.975], [8.797, 9.256, 19.366], [1.107, 2.484, 20.139], [3.86, 0.764, 23.364], [5.112, 0.763, 21.78], [7.641, 0.761, 21.978], [2.292, 1.508, 18.787], [5.112, 7.762, 21.778], [3.86, 7.766, 23.361], [3.862, 4.265, 23.366], [9.655, 0.587, 19.777], [6.078, 9.436, 20.228], [3.761, 5.887, 20.106], [1.276, 6.018, 22.258], [7.407, 9.378, 17.641], [9.107, 6.058, 19.734], [6.526, 6.012, 22.263], [7.64, 7.764, 21.976], [5.112, 4.264, 21.781], [10.363, 0.764, 21.779], [9.075, 2.647, 19.833], [10.409, 6.017, 23.732], [2.473, 6.197, 18.566], [0.856, 7.44, 17.924], [3.402, 8.052, 18.757], [2.39, 7.768, 21.97], [2.391, 0.768, 21.973], [0.715, 9.608, 20.122], [6.525, 2.51, 22.264], [7.73, 2.75, 18.334], [1.273, 9.518, 22.259], [7.864, 0.157, 16.091], [5.409, 0.748, 19.549], [10.404, 9.518, 23.734], [1.277, 2.516, 22.261], [2.715, 2.517, 23.79], [9.059, 1.895, 12.751], [0.469, 3.365, 15.686], [9.173, 4.317, 17.892], [1.478, 4.373, 18.224], [5.151, 9.513, 23.732], [9.113, 4.262, 23.362], [5.157, 2.513, 23.738], [5.158, 6.017, 23.737], [7.961, 9.514, 23.797], [2.391, 4.266, 21.975], [1.084, 6.073, 20.133], [10.425, 4.253, 19.603], [10.363, 4.262, 21.776], [0.505, 0.17, 16.269], [2.887, 2.31, 17.007], [8.491, 4.852, 13.91], [6.995, 6.522, 14.529], [9.287, 4.477, 15.779], [8.198, 9.823, 12.243], [5.666, 9.503, 11.849], [4.448, 5.629, 17.787], [3.691, 9.384, 17.435], [0.223, 10.398, 12.201], [8.198, 2.693, 16.168], [5.934, 1.936, 17.024], [1.383, 2.631, 14.141], [9.071, 3.827, 12.259], [3.109, 3.149, 14.671], [5.196, 5.752, 15.044], [2.081, 3.921, 16.443], [1.682, 2.043, 12.129], [4.112, 10.337, 15.606], [4.312, 1.81, 15.576], [4.981, 8.839, 14.963], [6.549, 4.32, 18.284], [3.896, 2.666, 19.384]]}, "structure_after_r2SCAN": {"cell_angstrom": [10.5, 10.5, 29.0], "elements": "Si Si O O O O Si Si O Si Si Si O O Si O O O O O Si Si Si O Si Si O O Si Si O Si O O O O O Si Si O O O O O O O O O O O Si O Si O O O Si O O O Si O O O O O O O O Si Si O O O O O Hf Hf Hf O O O Hf O O O O O Hf O Hf O Hf O O O O Hf O O Hf O Hf Hf Hf O O Hf Hf O Hf O O O O O Hf O O O O O Hf Hf Hf O Hf O Hf O O O O O O Hf O O O O O Hf O Hf O O Sn Sn O O O Ga O O O Ga Sn O O Ga O O Sn Ga O O", "tags": "1110111010001000001010101001111100010000111001100100101001011110011001011121111112121222212121211222122211121122221211122121211222111122222211211111111111111111111111", "positions_angstrom": [[1.724, 0.459, 11.878], [7.962, 1.186, 9.162], [2.439, 5.857, 9.56], [2.651, 1.291, 7.199], [5.6, 10.093, 17.908], [6.218, 1.83, 14.64], [4.121, 9.162, 12.235], [8.625, 1.405, 6.09], [7.194, 7.395, 12.772], [2.862, 2.906, 7.13], [1.826, 6.92, 8.482], [10.411, 3.842, 6.04], [9.036, 7.803, 17.581], [6.499, 3.457, 7.363], [7.624, 4.631, 7.407], [4.256, 3.054, 6.208], [7.015, 5.874, 6.583], [8.949, 10.359, 5.667], [0.797, 4.098, 13.126], [7.37, 8.236, 5.541], [9.24, 0.528, 11.888], [3.783, 0.12, 7.237], [3.506, 4.606, 9.792], [3.461, 9.398, 6.206], [7.116, 8.707, 11.801], [7.291, 8.768, 8.748], [8.755, 1.414, 7.733], [6.76, 8.462, 15.436], [7.211, 1.677, 15.91], [6.799, 4.077, 9.984], [2.747, 5.803, 16.265], [1.36, 3.605, 11.653], [2.096, 7.242, 5.336], [6.136, 8.044, 7.858], [7.091, 1.838, 5.604], [1.15, 1.046, 14.702], [9.135, 4.276, 6.953], [0.604, 6.722, 5.824], [6.324, 7.329, 6.394], [3.176, 3.6, 8.588], [10.62, 8.979, 15.917], [1.918, 0.169, 10.303], [7.048, 2.46, 9.656], [7.843, 4.937, 8.971], [9.776, 2.42, 5.458], [7.399, 8.171, 10.26], [1.527, 8.367, 9.135], [1.421, 3.504, 6.623], [3.222, 7.095, 7.659], [7.367, 4.328, 11.473], [3.409, 7.758, 6.181], [8.639, 8.682, 7.788], [4.307, 6.308, 16.304], [4.869, 7.239, 5.672], [3.44, 8.535, 10.896], [10.0, 7.893, 5.559], [8.78, 8.806, 6.14], [10.482, 3.817, 10.818], [7.026, 10.352, 8.995], [5.177, 4.583, 9.92], [10.428, 7.604, 16.713], [4.228, 8.256, 13.545], [2.827, 4.067, 11.173], [5.224, 0.85, 7.012], [3.758, 9.966, 8.698], [10.485, 6.294, 15.828], [3.078, 10.402, 12.601], [0.204, 5.249, 5.203], [0.657, 6.54, 7.441], [2.672, 9.364, 9.727], [5.748, 2.313, 6.491], [9.085, 0.896, 10.302], [6.515, 6.17, 20.219], [6.502, 2.718, 20.185], [8.121, 2.673, 23.882], [7.813, 5.826, 16.265], [7.81, 6.169, 18.412], [5.145, 4.448, 19.733], [5.246, 7.788, 19.805], [7.763, 0.877, 18.852], [6.592, 7.758, 18.274], [2.871, 6.178, 23.875], [10.37, 7.995, 19.754], [10.562, 2.676, 23.825], [3.68, 0.29, 19.424], [8.123, 6.172, 23.877], [2.864, 9.677, 23.879], [10.516, 7.928, 21.868], [9.267, 7.925, 23.454], [4.16, 7.953, 16.348], [6.68, 9.673, 22.354], [2.214, 10.456, 17.37], [9.268, 0.922, 23.457], [0.143, 1.239, 18.138], [7.794, 4.419, 22.065], [8.94, 9.397, 19.478], [1.253, 2.629, 20.226], [4.014, 0.924, 23.455], [5.267, 0.923, 21.87], [7.796, 0.92, 22.068], [2.44, 1.677, 18.864], [5.267, 7.922, 21.868], [4.015, 7.926, 23.452], [4.017, 4.425, 23.456], [9.791, 0.745, 19.88], [6.225, 9.596, 20.308], [3.915, 6.042, 20.186], [1.431, 6.178, 22.348], [7.536, 9.527, 17.765], [9.266, 6.209, 19.809], [6.681, 6.172, 22.353], [7.795, 7.924, 22.066], [5.267, 4.423, 21.872], [10.518, 0.924, 21.869], [9.22, 2.807, 19.929], [10.564, 6.177, 23.822], [2.61, 6.344, 18.658], [0.978, 7.565, 18.004], [3.538, 8.198, 18.837], [2.545, 7.928, 22.06], [2.546, 0.927, 22.063], [0.863, 9.766, 20.204], [6.68, 2.67, 22.355], [7.875, 2.894, 18.424], [1.428, 9.677, 22.349], [8.018, 0.294, 16.218], [5.542, 0.914, 19.637], [10.559, 9.677, 23.824], [1.431, 2.676, 22.351], [2.87, 2.677, 23.88], [9.024, 1.902, 12.751], [0.604, 3.514, 15.756], [9.314, 4.465, 17.962], [1.617, 4.515, 18.307], [5.306, 9.673, 23.822], [9.268, 4.421, 23.452], [5.312, 2.673, 23.828], [5.313, 6.177, 23.828], [8.116, 9.673, 23.887], [2.546, 4.426, 22.065], [1.248, 6.233, 20.222], [10.566, 4.405, 19.678], [10.517, 4.422, 21.866], [0.588, 0.306, 16.359], [3.074, 2.496, 17.105], [8.595, 4.89, 13.959], [7.072, 6.65, 14.602], [9.404, 4.607, 15.833], [8.208, 9.832, 12.236], [5.675, 9.497, 11.847], [4.568, 5.74, 17.846], [3.812, 9.537, 17.517], [0.232, 10.43, 12.216], [8.333, 2.833, 16.25], [6.079, 2.068, 17.123], [1.484, 2.732, 14.211], [9.073, 3.835, 12.306], [3.218, 3.223, 14.716], [5.287, 5.869, 15.11], [2.203, 4.068, 16.514], [1.716, 2.062, 12.145], [4.242, 10.477, 15.666], [4.45, 1.942, 15.654], [5.039, 8.951, 15.006], [6.703, 4.467, 18.388], [4.045, 2.814, 19.49]]}, "run_times": ["melt and quench of 2 cells with the learned potential PET-MAD, 64 runs (166 atoms): 2,485 to 5,979 s each on 4 vCPUs (AMD EPYC, Intel Xeon).", "r²SCAN relaxation, 128 runs (166 atoms): 150 to 1,558 s each on 16 vCPUs (AMD EPYC, Intel Xeon).", "HSE06 single point, 4 runs (166 atoms): 434 to 637 s each on 16 vCPUs (AMD EPYC)."]}